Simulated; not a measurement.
{"formula": "ScAl7N8", "space_group": "Cm", "property": "point defect", "of": {"defect": "Sc on Al's site", "site": ["Al", "2a", 0.0914, 0, 0.6677]}, "method": {"name": "r²SCAN supercell at one k-point, searched from several starting structures in PBEsol, relaxed in VASP, given its energies by single points in our DFT code, corrected for its size, and set against HSE06's band edges, with VASP's changes of energy in a larger supercell of 128 atoms", "program": "VASP 6.6.1 for the supercells' structures, with our DFT code for their energies, our DFT code for the band edges and the permittivity, and pydefect 0.10.1 for the correction", "known_error": "This sort of defect wasn't checked systematically, but donors' levels deeper than 0.1 eV were 0.4 eV from measured ones on average, and anion vacancies' 0.6 eV; formation energies were 0.5 eV off for Schottky and Frenkel pairs, nearly all in halides, and a like calculation of neutral oxygen vacancies was 0.8 eV off; those tests had no larger supercell. All those tests but the oxygen vacancies' had VASP's energies for the supercells, and not our DFT code's. The cells weren't relaxed again in our DFT code, which would usually change the energies only slightly."}, "notes": ["Where Sc has a partly filled d or f shell, its levels are less sure, since r²SCAN misplaces such a shell.", "The remaining notes are on the crystal's structure and ground state.", "The gap in r²SCAN is typically 20 to 30% too narrow, by our tests."], "caution": "Some of these results are doubtful; see the notes after them.", "structure": {"cell": {"a": 10.037, "b": 6.321, "c": 7.426, "beta": 132.42}, "sites": [["Sc", "2a", 0, 0, 0], ["Al", "2a", 0.0914, 0, 0.6677], ["Al", "2a", 0.5068, 0, 0.0055], ["Al", "2a", 0.5827, 0, 0.6645], ["Al", "4b", 0.2544, 0.253, 0.5017], ["Al", "4b", 0.3413, 0.2476, 0.1728], ["N", "2a", 0.2063, 0, 1.0004], ["N", "2a", 0.2828, 0, 0.6683], ["N", "2a", 0.7004, 0, 0.0034], ["N", "2a", 0.762, 0, 0.6476], ["N", "4b", 0.0329, 0.2643, 0.1804], ["N", "4b", 0.4455, 0.2523, 0.5033]], "relaxed_in": "r²SCAN", "starting_structure": "an ordered model of a disordered alloy, made by putting other elements into a structure from the Materials Project or the Crystallography Open Database and relaxing it with the learned potential PET-OMat"}, "values": {"host_band_gap_eV": 5.35, "stable_charges": [0], "transition_levels": [], "formation_energy_with_fermi_level_at_valence_band_top_eV": {"0": 0.92, "-1": 6.36, "-2": 12.13}, "formation_energy_with_fermi_level_in_mid_gap_eV": 0.92, "growth_for_these_energies": {"favours_the_defect": "most", "chemical_potentials_from_elements_at_0_K_eV": {"Sc": -1.3, "Al": -0.21}, "in_equilibrium_with": ["the phases into which the crystal would decompose, in its place", "solid ScN from the Materials Project"]}}, "ground_state": {"method": "r²SCAN", "program": "our DFT code", "energy_above_hull_meV_per_atom": 84, "magnetic_order": "none"}, "notes_on_the_results": {"notes": ["Charges from +2 to −2 were calculated, in a supercell of 64 atoms whose images lie 9.8 Å apart. There, at one mean-value k-point, away from Γ, VASP relaxed 99 defect structures with PBEsol, and then, with r²SCAN, the best at each charge that the defect held. A relaxation stops, often at its first step in the second functional, once it is predicted to gain under 4 meV more in the first or 8 meV in the second, and that gain is counted. One that runs out of steps may have up to 50 meV left. The size correction (after Kumagai and Oba) uses a static permittivity of 8.4 to 10.0 by axis. Each of three sites of Al had its own search through the charges. The numbers here are for the site Al1, on which the defect costs least in r²SCAN, to within 0.1 eV, in mid-gap. Of the five sites that Al has, only three were calculated.", "Aligned by the mean electrostatic potential, HSE06's valence-band top lies 0.64 eV below r²SCAN's, and its conduction-band bottom 0.03 eV above r²SCAN's, whose gap is 4.67 eV with the supercell's settings. Unless it is said below, a deep level stays put while those edges move, so its depth changes by that edge's shift.", "The formation energies and levels are from single points in our DFT code with r²SCAN, at the same k-point, on the structures that VASP relaxed: the perfect cell's and the defect's at charges of +2, 0, −1 and −2, and also as the trapped hole distorts it. The elements' energies are our DFT code's too, as the chemical potentials are. The structures, the spins, the orbitals that decide which states count, the changes in the larger supercell and the relaxation that follows a capture are VASP's. So are r²SCAN's own gap and band edges above, and the energy by which the perfect crystal traps a carrier, which therefore compares only roughly with the energies here. Any other structure's energy is VASP's, plus the two codes' difference at the nearest of those charges.", "With r²SCAN, VASP also relaxed the states that are stable or nearly so in a larger supercell, of 128 atoms whose images lie 11.9 Å apart, and corrected them likewise. That changed their energies by +0.02 eV at +1 with the hole trapped, +0.04 eV at 0 and 0.00 eV at −1. The results include those changes, while the structures, the relaxation that follows a capture and any other state's energy are the first cell's. Counting from the valence-band top, the first cell alone gave (+1/0) at 0.13 eV. Not all of that is settled.", "No negative state was found to be stable in the gap (though the crossing (0/−1) lies only 0.09 eV inside the conduction band).", "At a charge of 0, it has 4 N at 2.06 to 2.10 Å, where Al had 4 N at 1.91 Å. At a charge of +1 the defect has the localised hole. 40% of its orbital is on one N, with 13% on one Sc and 22% in all on two more N nearby. The first N's 2 bonds to Al, of 1.87 Å, lengthen by 0.02 Å, and its 2 bonds to Sc, of 2.06 Å, lengthen by 0.08 Å.", "These energies put the crystal 84 meV per atom above its competing phases of other formulas, so it is taken as level with them, which narrows the chemical potentials' range or fixes them.", "The following capture's numbers are only for information, and aren't settled, since the energy of one of its two charges isn't. At a charge of +1 the defect can capture an electron from the conduction-band bottom, which frees 5.20 eV. The atoms then move, by 1.0 amu^½ Å in mass-weighted distance, and give 0.56 eV to phonons, so the emission peaks at 4.63 eV. Of that relaxation, 0.21 eV is the correction for the cell's size, mostly for the ions' polarisation beyond it. The motion and its forces are only those within the cell. By the forces that set off that motion, the phonons' mean energy is 72 meV, and so the Huang–Rhys factor is 7.8. That makes the band 0.47 eV wide at half its height in the cold, and 0.51 eV at 300 K. The two states' parabolas cross 9.5 eV up, which is the classical barrier to capture without light. Any error in HSE06's gap passes into these energies.", "The levels on the other sites are only for information, and are from r²SCAN's energies in the first supercell, counted from HSE06's valence-band top. On Al2 it costs 0.01 eV more in mid-gap, and has (+1/0) at 0.44 eV; (0/−1) at 5.09 eV. On Al4 it costs 0.24 eV more in mid-gap, and has (+1/0) at 0.36 eV; (0/−1) at 5.15 eV.", "A hole traps itself beside it by 0.16 eV, and in the perfect crystal by 0.41 eV, both by VASP, so the defect hardly binds it, and the energy and levels at a charge of +1 aren't counted.", "These numbers aren't settled, and are only for information. With the Fermi level at the valence-band top, the formation energy came out at 3.15 eV at a charge of +2 and 0.77 eV at +1. A localised carrier's energy is from an orbital of the distorted cell without it, and moves with its band edge from r²SCAN to HSE06. Counted from the valence-band top, the runs put the level (+1/0) at 0.15 eV.", "N₂ is taken as no richer than at 1000 K and 1 bar, and all else is at 0 K. No growth is in equilibrium with so unstable a crystal. Its own atoms' chemical potentials are on average 0.08 eV higher than those that are used, and one element's may be several times that, which would shift the formation energies, but not the levels.", "In GaN, two holes that spread as far over their neighbours as this one still came out about 0.2 eV too deep in the larger supercell. An electron that might trap itself beside it wasn't sought. Only the nearest neighbours are listed, so longer bonds may be left out. An element's sites are numbered in the order in which the structure lists them. HSE06 often makes so wide a gap too narrow, by a few tenths of an eV or, in the widest, by over 2 eV, so levels may lie further from one edge or both than is given, and one just inside the true gap may be missed. The edges' error also passes into the formation energies of charged states, and of those with a shallow or localised carrier."]}, "run_times": {"this_property": ["Our DFT code, r²SCAN single point, 7 runs: from 8 s (16 atoms, 63 k-points) to 45 s (64 atoms, 1 k-point, spin-polarised, charged cell) on 4 vCPUs, summing to 2.7 min.", "Our DFT code, HSE06 single point with band energies (16 atoms, 32 k-points, bands at 3 k-points): 47 s on 16 vCPUs (AMD EPYC).", "Our DFT code, r²SCAN single point with band energies, 2 runs (16 atoms, 108 k-points): 12 s (bands at 4 k-points) and 25 s (bands at 14 k-points) on 4 vCPUs.", "Our DFT code, r²SCAN DFPT Γ-point phonons, permittivity and Born charges with their ground state (16 atoms, 63 k-points, 63-point k-mesh for the density and further k-points of its own for the field's response): 95 s on 16 vCPUs (Intel Xeon).", "pydefect, finite-size charge corrections, 123 runs: 1 to 3 s each on 4 vCPUs, summing to 4.5 min.", "Its runs, timed or not, include those on the perfect crystal, and any on an element, but not those behind its hull of competing phases."]}}